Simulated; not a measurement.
{"formula": "AgICl5", "space_group": "P-1", "property": "Bader charges", "method": {"name": "r²SCAN+rVV10, with Bader's analysis of the density", "program": "our DFT code", "known_error": "In our tests on over 100 crystals, our DFT code's and VASP's mean charges of an element differed by 0.01 e in the median, and by about 0.3 e at most, in perchlorates, where our DFT code's match a calculation with all the electrons."}, "notes": ["Sites are numbered by element in the order of the structure's list, and are given only where an element's atoms differ by 0.05 e or more.", "A Bader charge is not an oxidation state: in a salt it's usually smaller, and in an alloy it also counts how the atoms share the space.", "Our own script averages the atoms' charges, and gives any maximum of the density on a bond between two like atoms of a non-metal or metalloid to those atoms.", "The values leave out spin–orbit coupling.", "The remaining notes are on the crystal's structure and ground state.", "r²SCAN+rVV10 can choose the wrong magnetic order, or give one to a crystal that really has none."], "caution": "The crystal's structure or ground state is in some doubt; see the notes after the results.", "values": {"mean_charges_e": {"Ag": 0.84, "I": 1.16, "Cl": -0.4}, "charges_of_unlike_sites_e": {"Cl1": -0.42, "Cl2": -0.43, "Cl3": -0.39, "Cl4": -0.37, "Cl5": -0.38}, "mean_basin_volumes_Å3": {"Ag": 17.1, "I": 26.2, "Cl": 30.1}}, "structure": {"cell": {"a": 7.455, "b": 8.23, "c": 8.119, "alpha": 66.92, "beta": 82.19, "gamma": 106.83}, "sites": [["Ag", "1a", 0, 0, 0], ["Ag", "1g", 0, 0.5, 0.5], ["I", "2i", 0.2757, 0.5485, 0.875], ["Cl", "2i", 0.0365, 0.8265, 0.3039], ["Cl", "2i", 0.2082, 0.4347, 0.2162], ["Cl", "2i", 0.2553, 0.8534, 0.8191], ["Cl", "2i", 0.3363, 0.6407, 0.5237], ["Cl", "2i", 0.3259, 0.2286, 0.9253]], "relaxed_in": "r²SCAN+rVV10", "starting_structure": "a calculated one from the Alexandria database"}, "ground_state": {"method": "r²SCAN+rVV10", "program": "our DFT code", "energy_above_hull_meV_per_atom": 40, "magnetic_order": "ferrimagnetic"}, "notes_on_the_results": {"notes": ["The basins leave out 8% of the cell, where the density is under 0.001 electrons per bohr³.", "The remaining notes are on the crystal's structure and ground state.", "The crystal's relaxation moved far from the starting structure.", "In r²SCAN+rVV10, a gap as narrow as this crystal's is often half the real one, or less."]}, "run_times": {"this_property": ["Our DFT code, r²SCAN+rVV10 single point with Bader charges (14 atoms, 96 k-points, spin-polarised): 65 s on 16 vCPUs (Intel Xeon)."]}}